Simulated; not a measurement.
{"formula": "Mg5Rh6Ge", "space_group": "Immm", "property": "orbital make-up of the electronic states", "method": {"name": "r²SCAN, with Löwdin's projections of the states", "program": "our DFT code", "known_error": "In our tests on 61 crystals, our DFT code and VASP agreed within 0.05 eV on a centre and 1 point on a share nine times in ten, but another choice of orbitals often changes a share by 10 to 60% of itself, and typically moves a centre by 0.1 eV, or by 0.3 for an early metal's d and 0.7 for a metal's p."}, "notes": ["Our DFT code projects the states on free atoms' orbitals, made orthogonal by Löwdin's method, and our own script averages over energy, so counts and shares are approximate.", "A shell's centre is the mean energy of the middle 80% of its filled states, over all its element's atoms, and its marks are the means around their 10% and 90% points. Its count includes its share of the bonds, so a formally empty shell has one too.", "Energies are from the Fermi level, and states are counted down to −12 eV, or −17 for Ge 4s and Ge 4p. A shell may have gaps between its marks, so its centre is a mean and needn't be a level. Weight in a distant band can pull a mark far out, and the centre too.", "Densities of states are of both spins, and are converged to about 5%, except beside narrow peaks and in dips. Those at the Fermi level are averaged over about 0.1 eV, so beside a steep edge they take in its tail.", "The rest of the states lies in shells that aren't named, such as most elements' outer s, or in no orbital, as between the atoms. Most metals' empty p shells aren't projected on, so their neighbours' counts and shares take in part of that weight."], "values": {"filled_shells": {"Rh 4d": {"electrons_per_atom": 8.8, "centre_eV": -2.0, "lower_mark_eV": -3.8, "upper_mark_eV": -0.7}, "Ge 4s": {"electrons_per_atom": 1.4, "centre_eV": -9.37, "lower_mark_eV": -10.1, "upper_mark_eV": -3.9}, "Ge 4p": {"electrons_per_atom": 2.9, "centre_eV": -4.04, "lower_mark_eV": -5.7, "upper_mark_eV": -0.9}}, "states_at_the_fermi_level_per_eV_per_atom": 0.36, "mean_states_per_eV_per_atom_in_ranges_from_the_fermi_level": {"−1.5 to 0 eV": 1.26, "−0.3 to 0 eV": 0.43, "0 to 0.3 eV": 0.32, "0 to 1.5 eV": 0.23}, "shares_at_the_fermi_level_percent": {"Rh 4d": 63, "Ge 4p": 7, "Ge 4s": 1, "the rest": 29}, "states_at_the_fermi_level_per_eV_per_atom_of_its_element": {"Rh 4d": 0.46, "Ge 4s": 0.031, "Ge 4p": 0.32}}, "structure": {"cell": {"a": 4.336, "b": 6.152, "c": 12.989}, "sites": [["Mg", "2a", 0, 0, 0], ["Mg", "4i", 0, 0, 0.3261], ["Mg", "4j", 0.5, 0, 0.1649], ["Rh", "4h", 0, 0.2333, 0.5], ["Rh", "8l", 0, 0.2586, 0.1608], ["Ge", "2d", 0.5, 0, 0.5]], "relaxed_in": "r²SCAN", "starting_structure": "a calculated one from the Alexandria database"}, "ground_state": {"method": "r²SCAN", "program": "our DFT code", "energy_above_hull_meV_per_atom": 0, "magnetic_order": "none"}, "notes_on_the_results": {"notes": ["Within 1.5 eV of the Fermi level the density of states, per eV and atom and averaged over about 0.1 eV, is highest (1.93) at −1.20 eV. It stays above half of that from −2.08 to −0.48 eV, which reaches beyond those 1.5 eV. Within 1.5 eV of the Fermi level it is lowest (0.14) at +0.85 eV."]}, "run_times": {"this_property": ["Our DFT code, r²SCAN single point with density of states (12 atoms, 9×9×9 k-mesh, 16×16×16 k-mesh for the density of states): 48 s on 16 vCPUs (AMD EPYC)."]}}